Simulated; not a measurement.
{"formula": "PbMgGe2Cl8", "space_group": "P-1", "property": "band gap", "method": {"name": "HSE06, without phonons or spin–orbit coupling, but for the values that name the coupling", "program": "dft", "known_error": "In our tests on ten halides of Tl or Pb, HSE06 without spin–orbit coupling missed the measured gap by 0.3 eV on average, either way."}, "notes": ["HSE06's band edges were sought on its k-mesh, at points where the ground state's bands lie at or near their edges, and where its own levels pointed to a narrower gap. So a place that symmetry doesn't fix is usually taken from those bands, and is only rough.", "The change that spin–orbit coupling makes to the gap is from HSE06 made self-consistent with it.", "In our tests on five halides of Tl or Pb, HSE06's gap with the coupling was 0.4 to 1.0 eV narrower than the measured one.", "Coordinates of k are in the reciprocal axes of the conventional cell."], "caution": "The crystal's structure or ground state is in some doubt; see the notes after the results.", "values": {"band_gap_eV": 4.29, "gap_type": "indirect", "valence_top_at": "near k = (0.21, 0.16, −0.52)", "conduction_bottom_at": "zone-boundary point k = (0, 0.5, 0)", "least_direct_gap_eV": 4.43, "least_direct_gap_at": "zone-boundary point k = (0, 0.5, 0)", "band_gap_with_spin_orbit_eV": 3.74, "least_direct_gap_with_spin_orbit_eV": 3.89}, "structure": {"cell": {"a": 5.865, "b": 6.824, "c": 8.005, "alpha": 91.13, "beta": 94.82, "gamma": 93.5}, "sites": [["Pb", "1a", 0, 0, 0], ["Mg", "1b", 0, 0, 0.5], ["Ge", "2i", 0.4761, 0.5793, 0.27], ["Cl", "2i", 0.2095, 0.1903, 0.2989], ["Cl", "2i", 0.2042, 0.6925, 0.4421], ["Cl", "2i", 0.3047, 0.0927, 0.7393], ["Cl", "2i", 0.2635, 0.6466, 0.0187]], "relaxed_in": "r²SCAN+rVV10", "starting_structure": "a calculated one from the Alexandria database"}, "ground_state": {"method": "r²SCAN+rVV10", "program": "dft", "energy_above_hull_meV_per_atom": 65, "band_gap_eV": 3.69, "band_gap_with_spin_orbit_eV": 3.15, "magnetic_order": "none"}, "notes_on_the_results": {"notes": ["The remaining notes are on the crystal's structure and ground state.", "The crystal's relaxation moved far from the starting structure."]}, "run_times": {"this_property": ["HSE06 single point with band energies, 2 runs (12 atoms): 11 s (12 k-points, bands at 1 k-point) and 26 s (20 k-points, bands at 9 k-points) on 16 vCPUs (Intel Xeon).", "HSE06+SOC single point with band energies (12 atoms, 12 k-points, bands at 1 k-point): 72 s on 16 vCPUs (Intel Xeon).", "Together these used 29 vCPU-minutes."]}}